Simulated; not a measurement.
{"formula": "Hf2Ni2Pd2InAl", "space_group": "P-4m2", "property": "Bader charges", "method": {"name": "r²SCAN, with Bader's analysis of the density", "program": "our DFT code", "known_error": "In our tests on over 100 crystals, our DFT code's and VASP's mean charges of an element differed by 0.01 e in the median, and by about 0.3 e at most, in perchlorates, where our DFT code's match a calculation with all the electrons."}, "notes": ["A Bader charge is not an oxidation state: in a salt it's usually smaller, and in an alloy it also counts how the atoms share the space.", "Our own script averages the atoms' charges, and gives any maximum of the density on a bond between two like atoms of a non-metal or metalloid to those atoms.", "Electrons between the atoms, as in an electride, count as an atom's unless the density has a maximum there.", "The values leave out spin–orbit coupling."], "values": {"mean_charges_e": {"Hf": 1.66, "Ni": -0.92, "Pd": -1.46, "In": 0.12, "Al": 1.32}, "mean_basin_volumes_Å3": {"Hf": 13.2, "Ni": 16.1, "Pd": 20.5, "In": 17.5, "Al": 9.1}}, "structure": {"cell": {"a": 4.447, "c": 6.378}, "sites": [["Hf", "1a", 0, 0, 0], ["Hf", "1c", 0.5, 0.5, 0.5], ["Ni", "2g", 0, 0.5, 0.2653], ["Pd", "2g", 0, 0.5, 0.7343], ["In", "1b", 0.5, 0.5, 0], ["Al", "1d", 0, 0, 0.5]], "relaxed_in": "r²SCAN", "starting_structure": "a calculated one from the Open Quantum Materials Database"}, "ground_state": {"method": "r²SCAN", "program": "our DFT code", "energy_above_hull_meV_per_atom": 68, "magnetic_order": "none"}, "run_times": {"this_property": ["Our DFT code, r²SCAN single point with Bader charges (8 atoms, 720 k-points): 53 s on 4 vCPUs (AMD EPYC)."]}}